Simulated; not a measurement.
{"formula": "Bi12CoO20", "space_group": "I23", "property": "dielectric response", "method": {"name": "r²SCAN+U (U = 2.3 eV on Co) finite displacements for the vibrations and the Born charges, by forces and Berry phases, and HSE06 perturbation theory for the electronic permittivity, at 0 K, in its magnetic order", "program": "dft", "known_error": "In our tests of this method on magnetic insulators in which HSE06 gave a value, most of them with a U, the electronic permittivity was typically 5% from the measured one (12 crystals, whose mean errors reached 10%), and the static one typically 7% (15, many measured at room temperature, whose mean errors reached 21%)."}, "notes": ["Perturbation theory here doesn't take r²SCAN with spin, so the electronic permittivity is HSE06's, on the same structure.", "The indices and the reflectance, at normal incidence, hold well below the gap and above the vibrations, and the polarisability is by Clausius and Mossotti's relation.", "Tensors have x along a and y in the plane of a and b, and a Born tensor is that of the atom at its site's listed position, with a row for each direction of the field. An element's sites are numbered in the structure's order.", "The listed frequencies are harmonic, at Γ and transverse, with each degenerate set given once. Stability away from Γ wasn't calculated.", "The static permittivity is for a cell that keeps its shape, so it leaves out any part from a piezoelectric strain.", "The values leave out spin–orbit coupling.", "The remaining notes are on the crystal's structure and ground state.", "In our tests on oxides, the gap in r²SCAN with a U missed measured ones by 0.5 eV on average, and was about as often too wide as too narrow.", "r²SCAN+U can choose the wrong magnetic order, or give one to a crystal that really has none."], "caution": "Some of these results are doubtful; see the notes after them.", "values": {"static_permittivity": 45.7, "electronic_permittivity": 5.73, "ionic_permittivity": 39.9, "refractive_index": 2.39, "principal_refractive_indices": [2.394, 2.394, 2.394], "birefringence": 0.0, "reflectance_below_the_gap": 0.169, "electronic_polarisability_Å3_per_formula_unit": 77.3, "static_permittivity_tensor": [[45.7, 0, 0], [0, 45.7, 0], [0, 0, 45.7]], "electronic_permittivity_tensor": [[5.73, 0, 0], [0, 5.73, 0], [0, 0, 5.73]], "born_charges_e": [{"site": "Bi", "mean": 4.34, "tensor": [[4.29, -0.18, 0.14], [0.13, 3.55, -0.44], [-0.1, -0.92, 5.17]]}, {"site": "Co", "mean": 2.74}, {"site": "O1", "mean": -2.55, "tensor": [[-2.55, -0.48, -0.38], [-0.38, -2.55, -0.48], [-0.48, -0.38, -2.55]]}, {"site": "O2", "mean": -2.81, "tensor": [[-2.81, 0.68, 0.81], [0.81, -2.81, 0.68], [0.68, 0.81, -2.81]]}, {"site": "O3", "mean": -2.78, "tensor": [[-3.1, -1.01, -0.24], [-0.34, -3.6, -0.17], [-0.16, -0.3, -1.64]]}], "infrared_active_frequencies_cm-1": [43, 50, 55, 85, 95, 101, 111, 119, 128, 163, 190, 206, 227, 265, 292, 305, 356, 372, 457, 485, 525, 554, 581, 630], "permittivity_that_each_adds": [7.43, 5.2, 0.21, 0.91, 10.3, 3.37, 0.19, 3.46, 0.01, 0.26, 0.34, 0.16, 3.39, 0.31, 0.66, 1.94, 0.12, 0.01, 0.79, 0.02, 0.51, 0.02, 0.28, 0.01], "other_optical_frequencies_cm-1": [64, 66, 87, 89, 129, 145, 164, 221, 274, 287, 327, 359, 453, 554, 627, 647], "highest_polar_longitudinal_frequency_cm-1": 639}, "structure": {"cell": {"a": 10.189}, "sites": [["Bi", "24f", 0.0164, 0.1765, 0.6817], ["Co", "2a", 0, 0, 0], ["O", "8c", 0.1023, 0.1023, 0.1023], ["O", "8c", 0.3043, 0.3043, 0.3043], ["O", "24f", 0.012, 0.3671, 0.2519]], "relaxed_in": "r²SCAN+U (U = 2.3 eV on Co)", "starting_structure": "a calculated one from the Materials Project"}, "ground_state": {"method": "r²SCAN+U", "program": "dft", "energy_above_hull_meV_per_atom": 14, "magnetic_order": "ferromagnetic", "kind_of_order_is_decided_in_this_method": false}, "notes_on_the_results": {"notes": ["Of the 39.9 that the ions add to the mean permittivity, 10.3 comes from the vibration at 95 cm⁻¹ (kinetic energy 71% Bi and 23% O), 7.43 from that at 43 cm⁻¹ (94% Bi) and 5.20 from that at 50 cm⁻¹ (92% Bi). The polar vibrations' mean frequency, weighted by what each adds and taken over inverse squares, is 70 cm⁻¹.", "The lowest optical vibration's kinetic energy is 94% Bi, and the highest one's 100% O.", "Where the gap without exact exchange is narrow or closed, as it is here, HSE06's electronic permittivity can be far off.", "Whether it has a gap depends on its magnetic state, since it is a metal in at least one other that was tried.", "For comparison, the crystal was relaxed again and calculated wholly in PBEsol, with a U of 3.32 eV on Co. Its volume there is 2.3% smaller. Its gap on the k-mesh is then 0.93 eV. That gives a mean electronic permittivity of 7.33 and a static one of 40.5, with the lowest vibration at 46 cm⁻¹. That relaxation, and any run in PBEsol with phonons or Berry phases, count in this record's times, but not in its values.", "The remaining notes are on the crystal's structure and ground state.", "The magnetic order is undecided, since the lowest states are too close to rank with confidence. The spins lie 8.8 Å or more apart and hardly couple, so they would be paramagnetic at all but the lowest temperatures.", "The gap depends on the order: in r²SCAN+U and on the same k-points, another state, with opposed spins and no net moment, has a gap that is 0.12 eV wider."]}, "run_times": {"this_property": ["r²SCAN+U finite-difference Γ-point phonons with their ground state (33 atoms, 4×4×4 k-mesh, spin-polarised): 12 min on 16 vCPUs (AMD EPYC).", "r²SCAN+U single point with Berry-phase polarisation, 18 runs (33 atoms, 5×5×5 k-mesh, spin-polarised): 66 s to 5.6 min each on 16 vCPUs, summing to 51 min.", "HSE06 single point (33 atoms, 3×3×3 k-mesh, spin-polarised): 3.8 min on 16 vCPUs (Intel Xeon).", "HSE06 DFPT permittivity and Born charges with their ground state (33 atoms, 3×3×3 k-mesh, further k-points of its own for the field's response, spin-polarised): 21 min on 32 vCPUs (Intel Xeon).", "PBEsol+U single point (33 atoms, 3×3×3 k-mesh, spin-polarised): 40 s on 4 vCPUs (Intel Xeon).", "PBEsol+U single point, 2 runs (33 atoms, spin-polarised): 38 s (128 k-points) and 41 s (5×5×5 k-mesh) on 16 vCPUs (Intel Xeon).", "PBEsol+U relaxation, 2 runs (33 atoms, spin-polarised): 20 s (32 k-points, 2 steps) and 36 s (3×3×3 k-mesh, 8 steps) on 16 vCPUs (Intel Xeon).", "PBEsol+U single point with band energies, 2 runs (33 atoms, 5×5×5 k-mesh, spin-polarised): 25 s (bands at 2 k-points) and 63 s (bands at 22 k-points) on 16 vCPUs (Intel Xeon).", "PBEsol+U DFPT Γ-point phonons, permittivity and Born charges with their ground state (33 atoms, 4×4×4 k-mesh, further k-points of its own for the field's response, spin-polarised): 14 min on 16 vCPUs (Intel Xeon).", "Together these used 34 vCPU-hours."]}}